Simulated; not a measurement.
{"formula": "BaTiSi3O9", "space_group": "P-6c2", "property": "refractive index and optical absorption", "method": {"name": "r²SCAN by independent particles, moved to HSE06's gap, without excitons, local fields, phonons or spin–orbit coupling", "program": "dft", "known_error": "In our tests on 54 crystals with direct gaps over 1.2 eV, it missed the refractive index measured below the gap by 3% on average, while Abbe numbers were about a quarter too high, and absorption near the edge was often only half the measured."}, "notes": ["The onsets share the error of HSE06's gap. In our tests on 35 oxides of early transition metals to which it gave over 4 eV, HSE06's gap was always wider than the measured one, mostly an edge of absorption, by 1.0 eV on average.", "The remaining notes are on the crystal's structure and ground state.", "In a wide-gap oxide of Ti, V, Nb, Ta, Mo or W, the gap in r²SCAN is typically 0 to 15% below the measured edge of absorption, by our tests."], "structure": {"cell": {"a": 6.653, "c": 9.797}, "sites": [["Ba", "2a", 0, 0, 0], ["Ti", "2c", "1/3", "2/3", 0], ["Si", "6k", 0.448, 0.0443, 0.25], ["O", "6k", 0.4124, 0.2723, 0.25], ["O", "12l", 0.0969, 0.421, 0.1131]], "relaxed_in": "r²SCAN", "starting_structure": "a measured one from the Crystallography Open Database"}, "values": {"refractive_index_at_long_wavelengths": 1.73, "electronic_permittivity": 2.99, "refractive_index_at_589_nm": 1.76, "refractive_index_at_589_nm_by_polarisation": {"across c": 1.75, "along c": 1.77}, "birefringence_at_long_wavelengths": 0.018, "birefringence_at_589_nm": 0.022, "abbe_number": 39, "onset_of_direct_absorption_at_1_per_μm_eV": 5.06, "onset_above_band_gap_eV": 0.02, "onset_of_direct_absorption_at_10_per_μm_eV": 5.27, "direct_absorption_at_589_nm_per_μm": 0, "efficiency_of_an_ideal_solar_cell_0.5_μm_thick_by_direct_absorption_percent": 0.0}, "measured": ["The measured refractive index is 1.802, for visible light polarised along c (quoted by Fleischer et al., U.S. Geological Survey Bulletin 1627, 1984).", "The measured refractive index is 1.756, for visible light polarised in the basal plane (quoted by Fleischer et al., U.S. Geological Survey Bulletin 1627, 1984).", "An index that is measured with visible or near-infrared light lies above its long-wavelength limit, and the more so the nearer the light is to the gap.", "Measured: refractive index 1.76 (benitoite, at 589 nm, single listed value).", "Measured: refractive index 1.757 (at 589 nm, in the basal plane, visible-light mineral optics).", "Measured: refractive index 1.804 (at 589 nm, along c, visible-light mineral optics).", "Measured: refractive index 1.76 (benitoite, at 589 nm, single value).", "Measured: refractive index 1.757 (benitoite, single crystal, at 589 nm, in the basal plane).", "Measured: refractive index 1.804 (benitoite, single crystal, at 589 nm, along c).", "Measured: size of the birefringence 0.047 (benitoite, single crystal, at 589 nm).", "Measured: size of the birefringence 0.047 (benitoite, single crystal, natural gem).", "Measured: size of the birefringence 0.047 (benitoite, natural mineral)."], "ground_state": {"method": "r²SCAN", "program": "dft", "energy_above_hull_meV_per_atom": 0, "magnetic_order": "none"}, "notes_on_the_results": {"notes": ["Every transition is moved up by 1.34 eV, which makes the least direct gap 5.06 eV, as in HSE06. The band gap in HSE06 is 5.04 eV, and without phonons nothing is absorbed between the two.", "The transition across r²SCAN's least direct gap, at M, is weak: its Kane energy 2|p|²/m is 0.23 eV, as a mean over polarisations (0.00 across c and 0.68 along c). That is summed over the 3 transitions within about 0.03 eV of the lowest. No transition at that point up to 3.0 eV higher has a mean Kane energy of 1 eV.", "Some polarisation reaches 1 per μm at 5.06 eV, and at 5.22 eV all of them do, a spread of 0.16 eV. By axis, it is first reached at 5.22 eV across c and 5.06 eV along c.", "Up to 12 eV, the mean ε₂, smoothed, has peaks of 2.3 at 6.5 eV, 2.2 at 8.7 eV and 2.7 at 10.7 eV."]}, "run_times": {"this_property": ["HSE06 single point with band energies (28 atoms, 18 k-points, bands at 1 k-point): 33 s on 16 vCPUs (AMD EPYC).", "r²SCAN single point with independent-particle optics, 2 runs (28 atoms, 75 k-points): 22 s (1 k-point for the optics, 68 empty bands) and 11 min (102 empty bands) on 4 vCPUs (AMD EPYC).", "Together these used 53 vCPU-minutes."]}}